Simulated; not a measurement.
{"formula": "PbOs2O2Cl6", "space_group": "Immm", "property": "band gap", "method": {"name": "HSE06, without phonons or spin–orbit coupling", "program": "dft", "known_error": "In our one test on a magnet of a 4d or 5d metal HSE06's gap was about 2 eV wider than the measured one, and in 44 magnetic insulators of 3d metals it missed by 0.7 eV on average."}, "notes": ["Whether the gap is direct is judged in the zone of the magnetic cell, which is twice as large as the crystal's primitive cell and folds its bands.", "Spin–orbit coupling, which is left out, may narrow this gap.", "In our tests on 186 insulators with lead, it took 0.3 eV off the gap in the median, and up to 1.4.", "HSE06 with spin–orbit coupling isn't set up here for magnets.", "An atomic sphere holds only a third to three quarters of a 4d or 5d ion's spin.", "The remaining notes are on the crystal's structure and ground state.", "r²SCAN+rVV10 can choose the wrong magnetic order, or give one to a crystal that really has none."], "caution": "The crystal's structure or ground state is in some doubt; see the notes after the results.", "values": {"band_gap_eV": 1.93, "gap_type": "indirect", "least_direct_gap_eV": 1.96, "band_gap_with_spin_orbit_eV": null, "sizes_of_the_largest_moments_within_atomic_spheres_μB": {"Os": 0.61}}, "structure": {"cell": {"a": 3.707, "b": 10.548, "c": 11.368}, "sites": [["Pb", "2a", 0, 0, 0], ["Os", "4h", 0, 0.1699, 0.5], ["O", "4g", 0, 0.3297, 0], ["Cl", "4i", 0, 0, 0.3608], ["Cl", "8l", 0, 0.3354, 0.3574]], "relaxed_in": "r²SCAN+rVV10", "starting_structure": "a calculated one, made by putting other elements into a structure from the Materials Project or the Crystallography Open Database and relaxing it with the learned potential PET-OMat"}, "ground_state": {"method": "r²SCAN+rVV10", "program": "dft", "energy_above_hull_meV_per_atom": 9, "band_gap_eV": 0.7, "magnetic_order": "antiferromagnetic"}, "notes_on_the_results": {"notes": ["The remaining notes are on the crystal's structure and ground state.", "The ground state leaves out spin–orbit coupling, which is strong on Os, and can change or remove the moments, and with them the order and any gap."]}, "run_times": {"this_property": ["HSE06 single point with band energies (22 atoms, 18 k-points, bands at 4 k-points, spin-polarised): 60 s on 16 vCPUs (Intel Xeon)."]}}